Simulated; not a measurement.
{"formula": "CaLaFeVO6", "space_group": "Pc", "property": "electric field gradients and quadrupole couplings", "method": {"name": "r²SCAN+U (U = 2.5 eV on Fe and 1 eV on V)", "program": "dft", "known_error": "In our tests on 74 crystals, none a known magnet or with a U, 83 quadrupole couplings lay typically 10% from the measured ones, but small ones can be far off, and in four salts with nearly degenerate d orbitals Fe's Mössbauer splittings were mostly 1.6 to 3 times too large."}, "notes": ["The gradients are for atoms at rest. Vzz is the tensor's principal value of largest size. A coupling is the size of eQVzz/h, for the isotope's tabulated quadrupole moment Q (Stone, IAEA, INDC(NDS)-0833, 2021). A site's number counts its element's sites in the structure's order.", "The gradients are those of the magnetic state, whose order, uneven filling of the orbitals or slight distortion can give a site a gradient or an asymmetry that the structure's symmetry forbids. Where it makes a site's atoms differ, the largest is given. An NQR line leaves out the hyperfine field of that order, which would split it.", "The remaining notes are on the crystal's structure and ground state.", "In our tests on oxides, the gap in r²SCAN with a U missed measured ones by 0.5 eV on average, and was about as often too wide as too narrow.", "r²SCAN+U can choose the wrong magnetic order, or give one to a crystal that really has none."], "caution": "Some of these results are doubtful; see the notes after them.", "values": {"sites": {"Ca": {"Vzz_1e21_V_per_m2": -1.78, "asymmetry": 0.81, "isotope": "43Ca", "quadrupole_coupling_size_MHz": 1.76, "highest_NQR_line_MHz": 0.35}, "La": {"Vzz_1e21_V_per_m2": 9.4, "asymmetry": 0.9, "isotope": "139La", "quadrupole_coupling_size_MHz": 46.8, "highest_NQR_line_MHz": 9.16}, "Fe": {"Vzz_1e21_V_per_m2": 2.56, "asymmetry": 0.13}, "V": {"Vzz_1e21_V_per_m2": 5.2, "asymmetry": 0.12, "Vzz_axis": "towards a neighbouring O", "isotope": "51V", "quadrupole_coupling_size_MHz": 6.54, "highest_NQR_line_MHz": 1.4}, "O1": {"Vzz_1e21_V_per_m2": 4.21, "asymmetry": 0.35, "isotope": "17O", "quadrupole_coupling_size_MHz": 2.61, "highest_NQR_line_MHz": 0.764}, "O2": {"Vzz_1e21_V_per_m2": 3.9, "asymmetry": 0.97, "isotope": "17O", "quadrupole_coupling_size_MHz": 2.41, "highest_NQR_line_MHz": 0.641}, "O3": {"Vzz_1e21_V_per_m2": 4.15, "asymmetry": 0.38, "isotope": "17O", "quadrupole_coupling_size_MHz": 2.57, "highest_NQR_line_MHz": 0.75}, "O4": {"Vzz_1e21_V_per_m2": 2.67, "asymmetry": 0.78, "isotope": "17O", "quadrupole_coupling_size_MHz": 1.65, "highest_NQR_line_MHz": 0.453}, "O5": {"Vzz_1e21_V_per_m2": 2.95, "asymmetry": 0.4, "isotope": "17O", "quadrupole_coupling_size_MHz": 1.82, "highest_NQR_line_MHz": 0.531}, "O6": {"Vzz_1e21_V_per_m2": 4.13, "asymmetry": 0.62, "isotope": "17O", "quadrupole_coupling_size_MHz": 2.56, "highest_NQR_line_MHz": 0.72}}}, "structure": {"cell": {"a": 5.472, "b": 5.54, "c": 9.368, "beta": 125.65}, "sites": [["Ca", "2a", 0, 0.2072, 0], ["La", "2a", 0.4787, 0.2789, 0.4996], ["Fe", "2a", 0.2374, 0.251, 0.7507], ["V", "2a", 0.7361, 0.2498, 0.2486], ["O", "2a", 0.0558, 0.033, 0.2877], ["O", "2a", 0.4122, 0.4581, 0.2092], ["O", "2a", 0.486, 0.0302, 0.7132], ["O", "2a", 0.5791, 0.2627, 0.0114], ["O", "2a", 0.9118, 0.2327, 0.4902], ["O", "2a", 0.9905, 0.4652, 0.793]], "relaxed_in": "r²SCAN+U (U = 2.5 eV on Fe and 1 eV on V)", "starting_structure": "a calculated one from the Materials Project"}, "ground_state": {"method": "r²SCAN+U", "program": "dft", "energy_above_hull_meV_per_atom": 18, "magnetic_order": "antiferromagnetic"}, "notes_on_the_results": {"notes": ["Among the atoms of V, Vzz lies along 2 different directions.", "By Löwdin's projections, V's d orbitals hold 3.16 electrons, and dxy + dx²−y² − (dxz + dyz)/2 − dz² is +0.59, with z along the axis of Vzz. These counts move charge from anions to cations, so they compare only between sites with like neighbours, and to about 0.03 electron. A positive imbalance makes Vzz more positive, but uneven p orbitals, which aren't counted, often outweigh it.", "Where the asymmetry is near 1, Vzz's sign and axis say little.", "The remaining notes are on the crystal's structure and ground state.", "One compound that might be among its lowest competing phases, Ca₃Fe₂V₃O₁₂ (structure by analogy, space group Ia-3d, with 80 atoms in its primitive cell), went uncalculated, so the energy above the hull may be too low.", "The lowest calculated mixture of competing phases rests on the fitted energy of Fe, with which that metal's compounds are usually off by 0.1 eV for each of its atoms, and seldom by over 0.3. Alloys and other metal-rich compounds of Fe are left out in r²SCAN+U, and one of them might lower the mixture.", "The electrons with a U may settle in several states, and this is the lowest that a search found in this cell."]}, "run_times": {"this_property": ["r²SCAN+U single point with electric field gradients (20 atoms, 200 k-points, spin-polarised): 90 s on 16 vCPUs (AMD EPYC).", "r²SCAN+U single point (20 atoms, 200 k-points, spin-polarised): 2.2 min on 16 vCPUs (AMD EPYC).", "Together these used 59 vCPU-minutes."]}}